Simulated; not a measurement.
{"formula": "NaTl3Np3S8", "space_group": "R-3m", "property": "Mössbauer parameters", "of": {"nucleus": "237Np"}, "method": {"name": "r²SCAN+rVV10", "program": "dft", "known_error": "In our tests its isomer shifts missed 6 measured ones by 6 mm/s on average, of a range of 92."}, "notes": ["The parameters are for atoms at rest. They are calculated with harder PAW data than usual. Velocities are for the γ ray of 59.54 keV. The coupling is eQVzz, for the ground level's tabulated quadrupole moment Q of +3886 mb (Stone, IAEA, INDC(NDS)-0833, 2021).", "The isomer shift is against NpAl₂, from the density at the nucleus by a straight line that is fitted to the measured shifts of 6 sites. So few sites, of which only one is in a metal, make the known error itself unsure. The one of Np(VI) was missed by 16 mm/s when it was left out of the fit. We haven't compared this nucleus's calculated couplings with measured ones.", "Spin–orbit coupling is left out, which can move the gradients at and beside Tl and Np. In our tests it moved some heavy elements' by next to nothing, and Bi's in Bi₂Se₃ by over half.", "The gradients are those of the magnetic state, whose order, uneven filling of the orbitals or slight distortion can give a site a gradient or an asymmetry that the structure's symmetry forbids.", "The remaining notes are on the crystal's structure and ground state.", "A partly filled 5f shell has several states in r²SCAN, and a calculation can end in one that is up to 0.1 eV per atom above the lowest, with another gap and another ranking of the magnetic orders.", "The ground state's moments on neptunium are the spins alone, without the orbital moments that spin–orbit coupling brings. The real moments on neptunium, and their order, may be quite different, or they may vanish.", "r²SCAN puts the filled 5f levels of neptunium too high and the empty ones too low, so the real gap may be much wider than r²SCAN's.", "With spin–orbit coupling a gap in r²SCAN+rVV10 is usually too narrow, so it needn't be nearer the real one than the gap without.", "r²SCAN+rVV10 can choose the wrong magnetic order, or give one to a crystal that really has none."], "values": {"sites": {"Np": {"isomer_shift_mm_per_s": -3, "quadrupole_coupling_mm_per_s": null}}}, "structure": {"cell": {"a": 8.044, "c": 21.896}, "sites": [["Na", "3a", 0, 0, 0], ["Tl", "9d", 0.5, 0, 0.5], ["Np", "9e", 0.5, 0, 0], ["S", "6c", 0, 0, 0.2651], ["S", "18h", 0.1566, 0.8434, 0.6008]], "relaxed_in": "r²SCAN+rVV10", "starting_structure": "a calculated one from the Alexandria database"}, "ground_state": {"method": "r²SCAN+rVV10", "program": "dft", "energy_above_hull_meV_per_atom": 72, "magnetic_order": "ferrimagnetic"}, "notes_on_the_results": {"notes": ["At Np the calculation gives a quadrupole coupling eQVzz of +30.21 to +31.24 mm/s, from Vzz = +15.4 to +16.0 at 72° to its shortest bond (to S) and η = 0.34, with Vzz in 10²¹ V/m².", "No quadrupole coupling is given as a value, since the f shell may be partly filled, and this calculation can't be relied on for which of its orbitals are filled.", "No hyperfine field is given, since at Np it usually comes mostly from the 5f electrons' orbital moment, which needs spin–orbit coupling."]}, "run_times": {"this_property": ["r²SCAN+rVV10 single point with electric field gradients (15 atoms, 100 k-points, spin-polarised, 800 eV cutoff): 11 min on 16 vCPUs (Intel Xeon)."]}}